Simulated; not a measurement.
{"formula": "KNa2Zn2F7", "space_group": "I4/mmm", "property": "band gap", "method": {"name": "HSE06, without phonons or spin–orbit coupling, but for the values that name the coupling", "program": "dft"}, "notes": ["Coordinates of k are in the reciprocal axes of the conventional cell."], "structure": {"cell": {"a": 4.015, "c": 19.618}, "sites": [["K", "2a", 0, 0, 0], ["Na", "4e", 0, 0, 0.1852], ["Zn", "4e", 0, 0, 0.3953], ["F", "2b", 0, 0, 0.5], ["F", "4e", 0, 0, 0.2956], ["F", "8g", 0, 0.5, 0.1036]], "relaxed_in": "r²SCAN", "starting_structure": "a calculated one, made by putting other elements into a structure from the Materials Project or the Crystallography Open Database and relaxing it with the learned potential PET-OMat"}, "values": {"band_gap_eV": 6.44, "gap_type": "indirect", "valence_top_at": "zone-boundary point k = (0.5, 0.5, 0.5)", "conduction_bottom_at": "Γ", "least_direct_gap_eV": 7.42, "least_direct_gap_at": "Γ", "band_gap_with_spin_orbit_eV": 6.43}, "ground_state": {"method": "r²SCAN", "program": "dft", "energy_above_hull_meV_per_atom": 45, "band_gap_eV": 4.73, "magnetic_order": "none"}, "notes_on_the_results": {"notes": ["The gap with spin–orbit coupling is HSE06's, less the 0.01 eV that the coupling takes from the gap in r²SCAN on this structure."], "on_the_method": {"known_error": "In our tests on 19 halides to which it gave over 6 eV, HSE06 was 2 eV narrower than the measured gap on average."}}, "run_times": {"this_property": ["HSE06 single point with band energies (12 atoms, 49 k-points, bands at 4 k-points): 8 s on 16 vCPUs (AMD EPYC).", "r²SCAN+SOC single point with band energies (12 atoms, 64 k-points, with a search for the band edges over many further k-points): 21 s on 16 vCPUs (Intel Xeon).", "Together these used 7.7 vCPU-minutes.", "Of these, the runs added for a study of the band edges with spin–orbit coupling (methods run: r²SCAN+SOC) used 5.6 vCPU-minutes.", "A calculation may also rest on runs that weren't added for it."]}}